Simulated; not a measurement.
{"formula": "LiCaMgSiN3", "space_group": "C2/m", "property": "lattice thermal conductivity", "of": {"temperature_K": 600}, "method": {"name": "the phonons' Boltzmann equation with three-phonon, four-phonon and isotope scattering, and wave-like tunnelling between branches, on forces from r²SCAN", "program": "The DFT code, phono3py 4.13 and FourPhonon 1.3, with our own scripts for the force constants", "known_error": "In our test of r²SCAN near 300 K on 7 crystals with such strongly damped phonons, it was typically a factor of 1.4 from the measured value, and mostly too low."}, "notes": ["The crystal is taken as perfectly ordered, and any mixing of its elements on one kind of site, as in a solid solution, would usually lower the conductivity, and greatly if their masses differ widely.", "The conductivity is a mean over directions, for the perfect lattice as it is at 0 K, whether or not that survives to this temperature.", "The force constants were fitted to the forces in 100 randomly displaced supercells, with Born charges found by perturbation theory with r²SCAN.", "The strongest bonds set the cubic forces' share, which says little of a loosely held atom.", "The carriers' medians are weighted by the heat that each mode carries, and that of the free path needn't be the product of the other two. These medians follow whichever modes still carry the heat, so more scattering can raise them.", "Branches are counted from the lowest at each wavevector.", "The phonons' mesh has 630 wavevectors, and a listed mode's share of the heat is that of all its equivalent wavevectors together. The modes nearest Γ also stand for the longer waves that the mesh misses, so their shares, and those of the lowest frequencies, depend on the mesh. The four-phonon rates are sampled at random, so the lifetime and share of a mode that is scattered mostly that way can be far off.", "Tunnelling between branches is in the conductivity, and is left out of the shares of the heat and of the medians.", "An element's sites are numbered in the order in which the structure lists them.", "Wavevectors q are in the reciprocal axes of the conventional cell. After ≡ comes the shortest equivalent one.", "The remaining notes are on the crystal's structure and ground state.", "The gap in r²SCAN is typically 20 to 30% too narrow, by our tests."], "caution": "Some of these results are doubtful; see the notes after them.", "values": {"conductivity_W_per_m_K": 3.2, "conductivity_by_axis_W_per_m_K": {"a": 3.5, "b": 2.8, "c": 3.3}, "principal_conductivities_W_per_m_K": [2.8, 3.2, 3.6], "isotopically_pure_conductivity_W_per_m_K": 3.2, "conductivity_in_100_nm_grains_W_per_m_K": 2.9, "conductivity_by_axis_within_one_100_nm_grain_W_per_m_K": {"a": 3.1, "b": 2.6, "c": 3.0}, "frequency_below_which_heat_is_carried_in_100_nm_grains_cm-1": {"50%": 131, "90%": 479}, "percent_of_heat_by_the_lowest_three_branches_in_100_nm_grains": 51, "lattice_thermal_diffusivity_mm2_per_s": 0.99, "isochoric_heat_capacity_MJ_per_m3_K": 3.22, "heat_carriers": {"median_free_path_nm": 3.8, "median_speed_km_per_s": 4.3, "median_lifetime_ps": 0.89, "percent_of_heat_capacity_that_carries_half_the_heat": 1.2}, "frequency_below_which_heat_is_carried_cm-1": {"50%": 107, "90%": 440}, "percent_of_heat_by_frequency_cm-1": {"0 to 100": 47, "100 to 200": 24, "200 to 300": 10, "300 to 400": 8, "400 to 500": 4, "500 to 600": 3, "600 to 700": 0, "over 700": 5}, "percent_of_heat_by_branch": {"1": 16, "2": 25, "3": 17, "4": 7, "5": 2, "6": 3, "7 to 42": 30}, "modes_that_carry_the_most_heat": [{"branch": 2, "at": "q = (1/9, 0, 0)", "equivalent_wavevectors": 2, "frequency_cm-1": 36, "speed_km_per_s": 5.5, "lifetime_ps": 18, "percent_of_heat": 3.2}, {"branch": 3, "at": "q = (0, 0, 1/7)", "equivalent_wavevectors": 2, "frequency_cm-1": 74, "speed_km_per_s": 8.9, "lifetime_ps": 4.5, "percent_of_heat": 2.7}, {"branch": 3, "at": "q = (0, 1/5, 0)", "equivalent_wavevectors": 2, "frequency_cm-1": 54, "speed_km_per_s": 7.6, "lifetime_ps": 7.5, "percent_of_heat": 2.7}, {"branch": 2, "at": "q = (0, 0, 1/7)", "equivalent_wavevectors": 2, "frequency_cm-1": 43, "speed_km_per_s": 5.3, "lifetime_ps": 12, "percent_of_heat": 2.6}, {"branch": 3, "at": "q = (1/9, 0, 0)", "equivalent_wavevectors": 2, "frequency_cm-1": 58, "speed_km_per_s": 8.6, "lifetime_ps": 5.2, "percent_of_heat": 2.3}, {"branch": 3, "at": "q = (1/9, 1/5, 0)", "equivalent_wavevectors": 4, "frequency_cm-1": 80, "speed_km_per_s": 8.2, "lifetime_ps": 2.9, "percent_of_heat": 2.1}, {"branch": 1, "at": "q = (1/9, 0, 0)", "equivalent_wavevectors": 2, "frequency_cm-1": 34, "speed_km_per_s": 5.1, "lifetime_ps": 13, "percent_of_heat": 2.0}, {"branch": 2, "at": "q = (0, 1/5, 1/7)", "equivalent_wavevectors": 4, "frequency_cm-1": 54, "speed_km_per_s": 5.0, "lifetime_ps": 6.5, "percent_of_heat": 1.9}], "heat_capacity_weighted_anharmonic_linewidth_percent_of_frequency": 5.1, "cubic_forces_at_classical_thermal_displacements_percent_of_harmonic": 20, "four_phonon_percent_of_heat_carrying_phonons_scattering": 18, "tunnelling_percent_of_conductivity": 29}, "structure": {"cell": {"a": 5.55, "b": 9.82, "c": 5.984, "beta": 97.03}, "sites": [["Li", "4i", 0.1804, 0, 0.41], ["Ca", "4g", 0, 0.1804, 0], ["Mg", "4h", 0, 0.2648, 0.5], ["Si", "4i", 0.37, 0, 0.8216], ["N", "4i", 0.3081, 0, 0.1102], ["N", "8j", 0.2464, 0.3549, 0.3103]], "relaxed_in": "r²SCAN", "starting_structure": "a calculated one from the Materials Project"}, "ground_state": {"method": "r²SCAN", "program": "dft", "energy_above_hull_meV_per_atom": 3, "magnetic_order": "none"}, "notes_on_the_results": {"notes": ["The direction of the lowest principal value lies along b.", "The conductivity would be 17% higher without four-phonon scattering, and unchanged in the relaxation-time approximation.", "Our own correction for the longest sound waves, which phono3py's mesh samples poorly, gives 9% of the conductivity.", "The grains' walls are taken to scatter every phonon. The conductivity in grains includes 0.93 W/(m K) of tunnelling, which was calculated again with the walls' scattering added to the modes' widths. The values by axis within one grain include tunnelling.", "Tunnelling isn't calculated again for the mean values without four-phonon scattering and with one isotope of each element, but is held at 0.93 W/(m K).", "By the fitted force constants, the lowest optical mode at Γ is 98 cm⁻¹, with 51% of its kinetic energy on N (50% on N2) and 36% on Ca; and the lowest mode of the waves that double the cell, at q = (1, 0, 1/2) ≡ (0, 1, 1/2), is 17 cm⁻¹, with 56% of its kinetic energy on N (33% on N2 and 23% on N1), 18% on Ca and 17% on Mg. Under 40 cm⁻¹ the fit can be off by tens of cm⁻¹, and can hide a weak instability. A mode can be low because its atoms are heavy, so these shares needn't show which atom is held most loosely. But a separate calculation by frozen waves gave 5i cm⁻¹ for the lowest mode of the waves that double the cell. So at least one of the two calculations is off there, and the conductivity may be too.", "At 600 K its phonons are strongly damped. Heat then also shifts their frequencies, which is left out, and can change the value by a third or more.", "The fitted force constants give no imaginary phonon.", "Its harmonic spectrum, by frozen waves, leaves it unsettled whether any mode is imaginary. The lowest came out at 5i cm⁻¹ at q = (1, 0, 1/2) ≡ (0, 1, 1/2)."]}, "run_times": {"this_property": ["Drawing of randomly displaced supercells: 2 s on 4 vCPUs (Intel Xeon).", "r²SCAN single point, 57 runs: from 6 s to 21 s (both of those: 56 atoms, 2×2×2 k-mesh) on 16 vCPUs, summing to 10 min.", "r²SCAN single point, 47 runs: from 6 s (42 atoms, 6 k-points) to 28 s (70 atoms, 4 k-points) on 4 vCPUs, summing to 10 min.", "r²SCAN DFPT permittivity and Born charges with their ground state (14 atoms, 60 k-points, further k-points of its own for the field's response): 11 s on 16 vCPUs (AMD EPYC).", "phono3py and FourPhonon, phonon Boltzmann transport with three-phonon scattering and randomly sampled four-phonon processes, after a fit of force constants to given forces (14 atoms, 630 three-phonon q-points): 8.0 min on 16 vCPUs (AMD EPYC).", "Together these used 5.6 vCPU-hours."]}}